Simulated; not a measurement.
{"fragment": "SiCl3", "formula": "SiCl3", "covered_by": "CH3*, 4 in the cell, or 3.5 a nm²", "face": "NiSi₂(111)", "about": "Part of a network of reactions for the thermal atomic layer deposition of NiSi2 on itself. The slab was cut from the crystal at rev-vdW-DF2's lattice (a = 5.437 Å), and is 10.9 Å thick, with its lowest 50% of atoms held and Si outermost. In rev-vdW-DF2 it had the lowest surface energy of 18 endings of 9 low-index faces that aren't polar, each in its smallest cell, at chemical potentials midway between those of the film's equilibria with its two neighbouring solids. In rev-vdW-DF2's tests of this slab with Cl, CO and an adatom, a finer k-mesh than the energies' moved an energy of adsorption by up to 0.02 eV (2.5%), a wider cell (where the site was the same) by 0.009 eV (1.1%), and more held layers by 0.01 eV (1.2%), where the percentages are of those energies' mean size.", "method": "Plane-wave PAW DFT in our DFT code. rev-vdW-DF2 made the structures and vibrations, from starts that learned potentials proposed, and r²SCAN+rVV10, optB88-vdW and RPBE are single points on those structures. optB88-vdW is close kin to rev-vdW-DF2, so their agreement shows little. RPBE has no dispersion, so it binds large fragments too weakly, to the slab and to each other. A star marks what is adsorbed. Energies are electronic, with no zero-point energy unless they say so. PET-MAD ran with D3 dispersion. The slab is Ni36Si72, with its lowest 54 atoms held, in a cell of 1.15 nm² by 27.5 Å, with a dipole correction. Its k-mesh is 2×2 shifted for structures and 3×3 shifted for energies, which are extrapolated from a Gaussian smearing of 0.2 eV. Each energy had a search for lower electronic states. rev-vdW-DF2's also tested for a magnet, and the other methods have spin only where it found one. In a bond or a structure the slab's atoms are marked (s) and the layer's (l), and z is from the slab's highest atom under the layer alone. Atoms count as bonded within 1.22 times the sum of their covalent radii plus 0.1 Å, and hollows of different stacking aren't told apart. Wavenumbers are with the slab held still, so by the reduced mass the stretch of a bond to one of its atoms is too low, by up to about half where that atom is much the lighter. The layer is held still too, so the stretch of a heavy atom's bond to one of its light atoms can be several times too low. The layer's copies are spectators, and whatever the equation names is added to them. Every structure has that same count, which stay whole on the slab but are arranged anew, and its energy is taken against the layer alone, as its own search arranged it, which needn't be the lowest way. What is added can squeeze the spectators into the rest of a small cell, which can cost more than on a wide face at this coverage. Only a metal atom that is added, bare or in a complex, may bond to spectators, and not if one of its ligands is their like. Any other bond to one counts as another species, and so as another step. Whether such a layer would form, or last at a process's temperature, isn't tested here.", "the_layer_alone_in_rev-vdW-DF2": {"copies_by_their_bonds": {"C to 1 Si": 4}}, "known_errors": ["Against 9 binding energies of H, O and small molecules on Ru, Rh and Ir, derived from measurements, the mean absolute error was 0.33 eV (29% of the mean size) in rev-vdW-DF2, 0.49 (43%) in r²SCAN+rVV10, 0.33 (29%) in optB88-vdW and 0.29 (25%) in RPBE. In rev-vdW-DF2, all of them were too strong. RPBE's error is mostly that of NH₃ and two alkanes, which it binds too weakly or not at all. In rev-vdW-DF2, 7 differences between them of over 0.2 eV (0.61 on average) were 25% off, and 100% had the right sign. So rev-vdW-DF2 missed our pass mark (0.2 eV and 25%, with differences under 50% off and 85% right in sign). Trends between faces are barely tested. No measured case had a halogen, a precursor or a large ligand, or was on Mo or a compound.", "That check is of clean faces. Among spectators only two values were checked, water's binding among O on Ru and CO's barrier to burning among O on Rh (with 0.44 of a layer, against the measured 0.5), and the mean absolute error was 0.18 eV (20% of the mean size) in rev-vdW-DF2, 0.33 (37%) in r²SCAN+rVV10, 0.18 (21%) in optB88-vdW and 0.27 (30%) in RPBE. These are too few for a pass.", "A lower arrangement may exist. A fragment that is no step's reactant has seldom had such a start.", "Of 161 random states and tops on covered faces, a search twice as long from another seed found one lower by over 0.1 eV for 29 (18%), by 1.12 eV at most, and only a higher one for 25. It found one for 1 of the 2 that had none.", "In 14 random cases with no spin in the narrower cells, VASP's r²SCAN+rVV10 gave the saddles' heights over their two ends within 0.008 eV of this program's on average (1.0% of their mean size), and 0.04 eV at worst."], "search": "The learned potential PET-MAD relaxed 65 starts, and then 32 changes to the lowest. Some were set aside, as a spectator rose out of contact with the slab (3 starts); it broke up (2 starts). Another learned potential relaxed the lowest again. DFT relaxed 3 of the proposed structures.", "reaction": "3 HCl(g) + SiH4(g) → SiCl3* + 3.5 H2(g)", "its_energy_eV": {"covered": {"rev-vdW-DF2": -3.19, "r²SCAN+rVV10": -3.29, "optB88-vdW": -3.39, "RPBE": -2.06, "range": "1.33 eV, 45% of their mean size (0.20 eV without RPBE)", "signs": "agree"}, "clean": {"rev-vdW-DF2": -3.32, "r²SCAN+rVV10": -3.5, "optB88-vdW": -3.48, "RPBE": -2.31}}, "rise_from_the_clean_face_eV": {"rev-vdW-DF2": 0.14, "r²SCAN+rVV10": 0.21, "optB88-vdW": 0.09, "RPBE": 0.25, "range": "0.16 eV, 93% of their mean size (0.12 eV without RPBE)", "signs": "agree"}, "in_rev-vdW-DF2": {"bonded": "Si to 1 Si", "bonded_on_the_clean_face": "Si to 1 Si", "bonds_to_the_slab_Å": {"Si2–Si(s)": [2.37]}, "own_bonds_Å": {"Cl1–Si2": 2.08, "Si2–Cl3": 2.08, "Si2–Cl4": 2.08}, "bader_charge_e": -0.33, "bader_charges_e": {"Cl1": -0.73, "Si2": 1.87, "Cl3": -0.74, "Cl4": -0.73}, "work_function_eV": {"the_layer_alone": 4.28, "with_it": 4.77}, "wavenumbers_cm-1": "30 46 55 95 99 107 171 175 267 470 510 517", "to_the_nearest_spectators_Å": ["Cl1–H(l) 2.75", "Cl4–H(l) 2.76", "Cl4–H(l) 3.80"], "structure_Å": "Cl1 0.00 0.00 3.36; Si2 -1.82 0.05 2.36; Cl3 -2.94 -1.55 3.07; Cl4 -2.80 1.75 3.09; Si(s) -1.59 0.00 0.00; H(l) 0.65 -2.47 2.33; H(l) -0.57 3.20 2.34; H(l) -6.33 2.82 2.21"}, "run_times": ["a search for a fragment's layers with the learned potential PET-MAD (180 atoms): 7,710 s on 16 vCPUs (AMD EPYC).", "anneals by molecular dynamics, and relaxations with a learned potential, and not DFT (124 atoms): 94 s on one shared H100.", "relaxations with a learned potential, and not DFT, 2 runs (124 to 128 atoms): 1 s each on one shared H100.", "rev-vdW-DF2 relaxation of a slab in our DFT code, 7 runs (124 to 128 atoms): 78 to 242 s each on 16 vCPUs (AMD EPYC).", "rev-vdW-DF2 single point on a slab in our DFT code, with a search for lower electronic states, 3 runs (124 to 128 atoms): 67 to 727 s each on 16 vCPUs (AMD EPYC, Intel Xeon).", "a search for a fragment's poses with the learned potential PET-MAD (112 atoms): 646 s on 16 vCPUs (AMD EPYC).", "a search for a fragment's poses among spectators with the learned potential PET-MAD (128 atoms): 879 s on 16 vCPUs (Intel Xeon).", "r²SCAN+rVV10 single point on a slab in our DFT code, with a search for lower electronic states, 2 runs (124 to 128 atoms): 214 to 471 s each on 16 vCPUs (AMD EPYC, Intel Xeon).", "optB88-vdW single point on a slab in our DFT code, with a search for lower electronic states, 2 runs (124 to 128 atoms): 69 to 137 s each on 16 vCPUs (AMD EPYC, Intel Xeon).", "RPBE single point on a slab in our DFT code, with a search for lower electronic states, 2 runs (124 to 128 atoms): 87 to 89 s each on 16 vCPUs (AMD EPYC, Intel Xeon).", "rev-vdW-DF2 force constants of an adsorbate by finite differences in our DFT code (128 atoms): 462 s on 16 vCPUs (AMD EPYC)."]}